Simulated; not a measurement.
{"formula": "Pd5SnSi", "space_group": "P4/mmm", "property": "surface energy and work function", "of": {"face": "(1 0 1)", "terminations": ["Pd, with Pd at 0.70 Å and Pd at 1.02 Å beneath it as cut", "Pd, with Pd at 0.32 Å and SnSi at 1.02 Å beneath it as cut"]}, "method": {"name": "r²SCAN on a slab", "program": "dft", "known_error": "In our r²SCAN tests, work functions were 0.2 eV too low on average and up to 0.7 (37 faces of 16 crystals), and five elements' mean surface energies within 21% of measurement; compounds' are untested."}, "notes": ["The surface stress is rough: in our test on one face of a metal, it went from 0.8 to 1.9 N/m with the mesh and the thickness.", "The cut breaks 28.3 Pd–Pd (2.81 to 2.86 Å), 12.6 Pd–Sn (2.81 to 2.86 Å) and 6.3 Pd–Si (2.44 Å) bonds per nm², for the two new faces together.", "The slab's two sides differ, so its energy and stress are their means, and any pair of numbers is in the order of the terminations.", "The slab is bare and stoichiometric. A learned potential (PET-OMat) chose its cut and starting positions, from which r²SCAN relaxed it, with its middle held. A reconstruction may have been missed, and no other thickness was tried.", "The values leave out spin–orbit coupling."], "values": {"mean_surface_energy_J_per_m2": 1.54, "work_function_eV": [4.42, 4.52], "mean_tensile_surface_stress_averaged_over_directions_N_per_m": 1.6, "outer_atoms_move_out_from_slab_middle_A": [{"Pd": -0.15}, {"Pd": -0.17}]}, "structure": {"cell": {"a": 3.972, "c": 6.944}, "sites": [["Pd", "1a", 0, 0, 0], ["Pd", "4i", 0, 0.5, 0.2957], ["Sn", "1c", 0.5, 0.5, 0], ["Si", "1b", 0, 0, 0.5]], "relaxed_in": "r²SCAN", "starting_structure": "a calculated one from the Materials Project", "slab": {"atoms": 28, "thickness_A": 13.8, "surface_cell": {"a": 3.97, "b": 8.0, "gamma": 90.0}}}, "ground_state": {"method": "r²SCAN", "program": "dft", "energy_above_hull_meV_per_atom": 0, "magnetic_order": "none"}, "notes_on_the_results": {"notes": ["Another cut of this face gives 1.54 J/m²."]}, "run_times": {"this_property": ["The learned potential PET-OMat, first guess at the structure, which DFT may not use (7 atoms): 12 s on 4 vCPUs (AMD EPYC).", "The learned potential PET-OMat, screening and relaxations of candidate slabs, 3 runs (at most 112 atoms): from 41 s (1 face) to 4.0 min (13 faces) on 16 vCPUs, summing to 5.4 min.", "r²SCAN relaxation in a fixed cell, 5 runs (cell with vacuum): from 26 s (28 atoms, 49 k-points, 4 steps) to 1.9 min (56 atoms, 30 k-points, 5 steps) on 16 vCPUs (AMD EPYC), summing to 5.5 min.", "r²SCAN single point, 8 runs: from 14 s (14 atoms, 10×10×10 k-mesh) to 1.8 min (56 atoms, 56 k-points, cell with vacuum) on 16 vCPUs (AMD EPYC), summing to 7.2 min.", "r²SCAN single point, 2 runs (7 atoms): 53 s (1,904 k-points) and 73 s (1,862 k-points) on 4 vCPUs (AMD EPYC).", "Together these used 5.0 vCPU-hours.", "These runs were for 5 cuts of its faces together."]}}